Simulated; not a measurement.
{"formula": "C13H12Br2N2Zn", "space_group": "P-1", "property": "Bader charges", "method": {"name": "r²SCAN+rVV10, with Bader's analysis of the density", "program": "our DFT code", "known_error": "In our tests on over 100 crystals, our DFT code's and VASP's mean charges of an element differed by 0.01 e in the median, and by about 0.3 e at most, in perchlorates, where our DFT code's match a calculation with all the electrons."}, "notes": ["Sites are numbered by element in the order of the structure's list, and are given only where an element's atoms differ by 0.05 e or more.", "A Bader charge is not an oxidation state: in a salt it's usually smaller, and in an alloy it also counts how the atoms share the space.", "Our own script averages the atoms' charges, and gives any maximum of the density on a bond between two like atoms of a non-metal or metalloid to those atoms."], "caution": "The crystal's structure or ground state is in some doubt; see the notes after the results.", "structure": {"cell": {"a": 7.184, "b": 7.645, "c": 13.947, "alpha": 83.8, "beta": 88.67, "gamma": 63.84}, "sites": [["N", "2i", 0.1788, 0.1059, 0.3966], ["N", "2i", 0.2413, 0.0677, 0.2072], ["H", "2i", 0.04, 0.2746, 0.5072], ["H", "2i", 0.0861, 0.4696, 0.1055], ["H", "2i", 0.2314, 1.0077, 0.6368], ["H", "2i", 0.2589, 0.7237, 0.9553], ["H", "2i", 0.2464, 0.7615, 0.1301], ["H", "2i", 0.2541, -0.0125, 0.8365], ["H", "2i", 0.2451, 0.2886, 0.8908], ["H", "2i", 0.2478, 0.4734, 0.0095], ["H", "2i", 0.3574, 0.3525, 0.1241], ["H", "2i", 0.4395, 0.7723, 0.245], ["H", "2i", 0.4545, 0.3614, 0.5854], ["H", "2i", 0.4943, 0.6842, 0.5914], ["Zn", "2i", 0.0536, 0.3084, 0.2783], ["C", "2i", 0.1516, 0.1312, 0.4897], ["C", "2i", 0.2566, 0.8538, 0.9801], ["C", "2i", 0.2524, 0.8742, 0.0775], ["C", "2i", 0.2528, 0.0035, 0.9129], ["C", "2i", 0.2445, 0.046, 0.1081], ["C", "2i", 0.2383, 0.1993, 0.0409], ["C", "2i", 0.2445, 0.1734, 0.9434], ["C", "2i", 0.2329, 0.3823, 0.072], ["C", "2i", 0.2607, 0.9818, 0.5619], ["C", "2i", 0.3174, 0.9313, 0.3708], ["C", "2i", 0.3391, 0.9152, 0.268], ["C", "2i", 0.4051, 0.8016, 0.5361], ["C", "2i", 0.4341, 0.7755, 0.439], ["Br", "2i", 0.1094, 0.5793, 0.3105], ["Br", "2i", 0.2922, 0.6072, 0.765]], "relaxed_in": "r²SCAN+rVV10", "starting_structure": "a measured one from the Crystallography Open Database"}, "values": {"mean_charges_e": {"N": -1.35, "H": 0.08, "Zn": 1.11, "C": 0.15, "Br": -0.62}, "charges_of_unlike_sites_e": {"H1": 0.11, "H2": 0.02, "H3": 0.1, "H4": 0.06, "H5": 0.07, "H6": 0.05, "H7": 0.06, "H8": 0.03, "H9": 0.04, "H10": 0.14, "H11": 0.1, "H12": 0.12, "C1": 0.55, "C2": -0.01, "C3": -0.03, "C4": -0.03, "C5": 0.36, "C6": 0.01, "C7": -0.03, "C8": -0.02, "C9": -0.01, "C10": 0.52, "C11": 0.67, "C12": -0.02, "C13": -0.01}, "mean_basin_volumes_Å3": {"N": 13.7, "H": 6.5, "Zn": 12.8, "C": 10.3, "Br": 41.3}}, "ground_state": {"method": "r²SCAN+rVV10", "program": "our DFT code", "energy_above_hull_meV_per_atom": 185, "magnetic_order": "none"}, "notes_on_the_results": {"notes": ["The basins leave out 2% of the cell, where the density is under 0.001 electrons per bohr³.", "The remaining notes are on the crystal's structure and ground state.", "In our tests on crystals of molecules, so narrow a gap in r²SCAN+rVV10 was typically 25 to 40% narrower than HSE06's, which may itself be too narrow."]}, "run_times": {"this_property": ["Our DFT code, r²SCAN+rVV10 single point with Bader charges (60 atoms, 72 k-points): 65 s on 16 vCPUs (Intel Xeon)."]}}